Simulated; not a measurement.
{"formula": "CaNi2Cu10", "space_group": "Fmmm", "property": "electric field gradients and quadrupole couplings", "method": {"name": "r²SCAN", "program": "our DFT code", "known_error": "In our tests on 74 crystals, 83 quadrupole couplings of various elements lay typically 10% from the measured ones, and within 25% four times in five, though small ones can be far off."}, "notes": ["The gradients are for atoms at rest. Vzz is the tensor's principal value of largest size. A coupling is the size of eQVzz/h, for the isotope's tabulated quadrupole moment Q (Stone, IAEA, INDC(NDS)-0833, 2021). A site's number counts its element's sites in the structure's order.", "The gradient at Ni is less sure than the known error says. In our repeats of gradients over 0.3 × 10²¹ V/m² that passed our other checks, our DFT code's and VASP's sizes differed by over a quarter at 17 of 48 sites of Ni and 12 of 44 of Ir, against 4% of all others."], "caution": "Some of these results are doubtful; see the notes after them.", "values": {"sites": {"Ca": {"Vzz_1e21_V_per_m2": -0.75, "asymmetry": 0.1, "isotope": "43Ca", "quadrupole_coupling_size_MHz": 0.743, "highest_NQR_line_MHz": 0.159}, "Ni": {"Vzz_1e21_V_per_m2": -1.86, "asymmetry": 0.76, "isotope": "61Ni", "quadrupole_coupling_size_MHz": 7.3, "highest_NQR_line_MHz": 3.99}, "Cu1": {"Vzz_1e21_V_per_m2": 3.89, "asymmetry": 0.93, "Vzz_axis": "at 64° to its shortest bond (to Cu)", "isotope": "63Cu", "quadrupole_coupling_size_MHz": 20.7, "highest_NQR_line_MHz": 11.8}, "Cu2": {"Vzz_1e21_V_per_m2": -3.98, "asymmetry": 0.04, "Vzz_axis": "at 30° to its shortest bond (to Ni)", "isotope": "63Cu", "quadrupole_coupling_size_MHz": 21.2, "highest_NQR_line_MHz": 10.6}, "Cu3": {"Vzz_1e21_V_per_m2": 2.38, "asymmetry": 0.92, "Vzz_axis": "towards a neighbouring Cu", "isotope": "63Cu", "quadrupole_coupling_size_MHz": 12.7, "highest_NQR_line_MHz": 7.18}}}, "structure": {"cell": {"a": 4.753, "b": 11.766, "c": 11.836}, "sites": [["Ca", "4a", 0, 0, 0], ["Ni", "8d", 0.25, 0, 0.25], ["Cu", "8e", 0.25, 0.25, 0], ["Cu", "16m", 0, 0.1126, 0.3857], ["Cu", "16m", 0, 0.1754, 0.1789]], "relaxed_in": "r²SCAN", "starting_structure": "a calculated one from the Alexandria database"}, "ground_state": {"method": "r²SCAN", "program": "our DFT code", "energy_above_hull_meV_per_atom": 26, "magnetic_order": "none"}, "notes_on_the_results": {"notes": ["By Löwdin's projections, Cu1's d orbitals hold 9.79 electrons, and dxy + dx²−y² − (dxz + dyz)/2 − dz² is −0.01, with z along the axis of Vzz; Cu2's d orbitals hold 9.78 electrons, and dxy + dx²−y² − (dxz + dyz)/2 − dz² is +0.03, with z along the axis of Vzz; Cu3's d orbitals hold 9.80 electrons, and dxy + dx²−y² − (dxz + dyz)/2 − dz² is −0.01, with z along the axis of Vzz. These counts move charge from anions to cations, so they compare only between sites with like neighbours, and to about 0.03 electron. A positive imbalance makes Vzz more positive, but uneven p orbitals, which aren't counted, often outweigh it.", "At Ca and Ni, a coarser mesh of k-points may change the gradient by up to a quarter, or by 0.04 × 10²¹ V/m² where it is small.", "Where the asymmetry is near 1, Vzz's sign and axis say little."]}, "run_times": {"this_property": ["Our DFT code, r²SCAN single point with electric field gradients, 2 runs (13 atoms): 31 s (1,215 k-points) and 31 s (648 k-points) on 16 vCPUs.", "Our DFT code, r²SCAN single point (13 atoms, 648 k-points): 25 s on 16 vCPUs (AMD EPYC).", "Together these used 23 vCPU-minutes."]}}